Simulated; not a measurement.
{"formula": "TeI3Br", "space_group": "Pmn2_1", "property": "Bader charges", "method": {"name": "r²SCAN+rVV10, with Bader's analysis of the density", "program": "our DFT code", "known_error": "In our tests on over 100 crystals, our DFT code's and VASP's mean charges of an element differed by 0.01 e in the median, and by about 0.3 e at most, in perchlorates, where our DFT code's match a calculation with all the electrons."}, "notes": ["Sites are numbered by element in the order of the structure's list, and are given only where an element's atoms differ by 0.05 e or more.", "A Bader charge is not an oxidation state: in a salt it's usually smaller, and in an alloy it also counts how the atoms share the space.", "Our own script averages the atoms' charges, and gives any maximum of the density on a bond between two like atoms of a non-metal or metalloid to those atoms.", "The values leave out spin–orbit coupling.", "The remaining notes are on the crystal's structure and ground state.", "With spin–orbit coupling a gap in r²SCAN+rVV10 is usually too narrow, so it needn't be nearer the real one than the gap without."], "caution": "The crystal's structure or ground state is in some doubt; see the notes after the results.", "structure": {"cell": {"a": 10.312, "b": 8.964, "c": 4.465}, "sites": [["Te", "2a", 0, 0.1836, 0], ["I", "2a", 0, 0.8422, 0.1986], ["I", "4b", 0.2234, 0.1998, 0.353], ["Br", "2a", 0, 0.4633, 0.8791]], "relaxed_in": "r²SCAN+rVV10", "starting_structure": "a calculated one from the Alexandria database"}, "values": {"mean_charges_e": {"Te": 0.78, "I": -0.13, "Br": -0.37}, "charges_of_unlike_sites_e": {"I1": -0.27, "I2": -0.07}, "mean_basin_volumes_Å3": {"Te": 27.6, "I": 43.3, "Br": 40.8}}, "ground_state": {"method": "r²SCAN+rVV10", "program": "our DFT code", "energy_above_hull_meV_per_atom": 54, "magnetic_order": "none"}, "notes_on_the_results": {"notes": ["The basins leave out 4% of the cell, where the density is under 0.001 electrons per bohr³.", "The remaining notes are on the crystal's structure and ground state.", "The crystal's relaxation moved far from the starting structure.", "In our tests on crystals of molecules, so narrow a gap in r²SCAN+rVV10 was typically 25 to 40% narrower than HSE06's, which may itself be too narrow."]}, "run_times": {"this_property": ["Our DFT code, r²SCAN+rVV10 single point with Bader charges (10 atoms, 108 k-points): 61 s on 4 vCPUs (Intel Xeon)."]}}